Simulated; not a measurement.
{"formula": "Mg3As2", "space_group": "Ia-3", "property": "point defect", "of": {"defect": "Se on As's site", "site": ["As", "24d", 0.2722, 0, 0.25]}, "method": {"name": "r²SCAN supercell at one k-point, searched from several starting structures in PBEsol, corrected for its size, and set against HSE06's band edges", "program": "VASP 6.6.1, with our DFT code for the band edges and the permittivity, and pydefect 0.10.1 for the correction"}, "notes": ["Charges from +1 to −1 were calculated, in a supercell of 80 atoms whose images lie 12.4 Å apart. There, at one mean-value k-point, away from Γ, VASP relaxed twelve defect structures with PBEsol, and then, with r²SCAN, the best at each charge that the defect held. A relaxation stops, often at its first step in the second functional, once it is predicted to gain under 4 meV more in the first or 8 meV in the second, and that gain is counted. One that runs out of steps may have up to 50 meV left. The size correction (after Kumagai and Oba) uses a static permittivity of 11.7. Of two sites it is on the one that is lowest at a charge of +1, by 0.01 eV in PBEsol. Its other charges were started only there, and on another site its levels may differ.", "Aligned by the mean electrostatic potential, HSE06's valence-band top lies 0.24 eV below r²SCAN's, and its conduction-band bottom 0.03 eV below r²SCAN's, whose gap is 1.85 eV with the supercell's settings. Unless it is said below, a deep level stays put while those edges move, so its depth changes by that edge's shift.", "Only the nearest neighbours are listed, so longer bonds may be left out.", "The remaining notes are on the crystal's structure and ground state.", "The gap in r²SCAN is typically 20 to 30% too narrow, by our tests."], "caution": "Some of these results are doubtful; see the notes after them.", "structure": {"cell": {"a": 12.362}, "sites": [["Mg", "48e", 0.105, 0.1357, 0.6295], ["As", "8a", 0, 0, 0], ["As", "24d", 0.2722, 0, 0.25]], "relaxed_in": "r²SCAN", "starting_structure": "a calculated one from the Materials Project"}, "values": {"host_band_gap_eV": 2.05, "stable_charges": [1, 0], "transition_levels": [{"charges": "+1/0", "above_valence_band_eV": 2.02, "below_conduction_band_eV": 0.03, "kind": "shallow donor"}], "formation_energy_with_fermi_level_at_valence_band_top_eV": {"+1": -1.14, "0": 0.87}, "formation_energy_with_fermi_level_in_mid_gap_eV": -0.12, "growth_for_these_energies": {"favours_the_defect": "most", "chemical_potentials_from_elements_at_0_K_eV": {"Se": -2.95, "As": -1.99}, "in_equilibrium_with": ["elemental Mg", "solid MgSe from the Materials Project"]}}, "ground_state": {"method": "r²SCAN", "program": "our DFT code", "energy_above_hull_meV_per_atom": 0, "magnetic_order": "none"}, "notes_on_the_results": {"notes": ["The level (+1/0) is shallow: no deeper state of its electron was found by a search that began in PBEsol, and a hydrogen-like model with a calculated band mass of 0.34 free-electron masses binds it by roughly 0.034 eV.", "At a charge of +1, it has 6 Mg at 2.67 to 2.85 Å, where As had 6 Mg at 2.61 to 2.71 Å.", "At a charge of −1 the extra electrons spread widely from each of the search's usual starting structures that settled in PBEsol, whose conduction band lies too low. So four distorted starting structures were relaxed again at a k-point where that band lies 0.63 eV higher. The lowest structure that kept those electrons localised was relaxed in r²SCAN at the usual k-point, and kept them there too.", "With the Fermi level at the valence-band top, the formation energy is 3.84 eV at a charge of −1. By these runs that charge is never stable, and in a larger cell the defect may not keep it.", "With the Fermi level less than 1.14 eV above the valence-band top its energy is below zero, so it would form until it had pushed the Fermi level back."], "on_the_method": {"known_error": "Twenty donors' levels were 0.15 eV from measured ones on average, but the seven deeper than 0.1 eV were 0.4 off and the worst 1.4; formation energies were 0.5 eV off for Schottky and Frenkel pairs, nearly all in halides, and a like calculation of neutral oxygen vacancies was 0.8 eV off."}}, "run_times": {"this_property": ["Our DFT code, r²SCAN single point (40 atoms, 3×3×3 k-mesh): 24 s on 4 vCPUs (Intel Xeon).", "Our DFT code, HSE06 single point (40 atoms, 2×2×2 k-mesh): 64 s on 32 vCPUs (Intel Xeon).", "Our DFT code, r²SCAN single point with band energies (40 atoms, 3×3×3 k-mesh, bands at 4 k-points): 10 s on 16 vCPUs (Intel Xeon).", "Our DFT code, r²SCAN DFPT Γ-point phonons, permittivity and Born charges with their ground state (40 atoms, 3×3×3 k-mesh, further k-points of its own for the field's response): 2.6 min on 16 vCPUs (AMD EPYC).", "pydefect, finite-size charge corrections, 12 runs: 2 to 3 s each on 4 vCPUs, summing to 31 s.", "Its runs, timed or not, include those on the perfect crystal, and any on an element, but not those behind its hull of competing phases."]}}